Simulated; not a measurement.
{"formula": "CaY5Zn4", "space_group": "P4/mmm", "property": "a calculation that gave no result", "of": {"calculation": "the spins' linear response", "settings": {"transition": "Curie", "functional": "r2SCAN"}}, "method": {"name": "the spins' linear response, for the crystal as relaxed in r²SCAN", "program": "dft"}, "caution": "The crystal's structure or ground state is in some doubt; see the notes after the results.", "structure": {"cell": {"a": 3.588, "c": 19.867}, "sites": [["Ca", "1a", 0, 0, 0], ["Y", "1d", 0.5, 0.5, 0.5], ["Y", "2h", 0.5, 0.5, 0.1474], ["Y", "2h", 0.5, 0.5, 0.3222], ["Zn", "2g", 0, 0, 0.2326], ["Zn", "2g", 0, 0, 0.4106]], "relaxed_in": "r²SCAN", "starting_structure": "a calculated one from the Alexandria database"}, "ground_state": {"method": "r²SCAN", "program": "dft", "energy_above_hull_meV_per_atom": 31, "magnetic_order": "ferromagnetic", "kind_of_order_is_decided_in_this_method": false}, "notes_on_the_results": {"notes": ["The calculation in r²SCAN gave no ordering temperature. The response couldn't be completed, as happens where a moment dies on the finer mesh or the state is unstable, so there are no values.", "The remaining notes are on the crystal's structure and ground state.", "The magnetic order is undecided, since a rougher run with opposed spins, which are slight within the atomic spheres, ended near or below parallel spins and wasn't followed up. DFT often gives a metal weak moments that the real one lacks, so this one's may not be real."]}, "run_times": {"this_calculation": ["r²SCAN single point (10 atoms, 64 k-points, spin-polarised, light settings): 14 s on 4 vCPUs (AMD EPYC).", "r²SCAN single point with exchange couplings, stopped by an error (10 atoms, 400 k-points, spin-polarised): 3.5 min on 16 vCPUs (AMD EPYC).", "Together these used 57 vCPU-minutes."]}}